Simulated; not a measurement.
{"formula": "Sr3Ga3Ge2SbO14", "space_group": "P321", "property": "refractive index and optical absorption", "method": {"name": "r²SCAN by independent particles, moved to HSE06's gap, without excitons, local fields, phonons or spin–orbit coupling", "program": "dft", "known_error": "In our tests on 54 crystals with direct gaps over 1.2 eV, it missed the refractive index measured below the gap by 3% on average, while Abbe numbers were about a quarter too high, and absorption near the edge was often only half the measured."}, "notes": ["If p, d or f levels of Sb form a band edge, spin–orbit coupling mixes them, which can brighten a weak or forbidden transition, though not one that parity forbids.", "The remaining notes are on the crystal's structure and ground state.", "The gap in r²SCAN is typically 20 to 30% too narrow, by our tests."], "values": {"refractive_index_at_long_wavelengths": 1.76, "electronic_permittivity": 3.11, "refractive_index_at_589_nm": 1.79, "refractive_index_at_589_nm_by_polarisation": {"across c": 1.77, "along c": 1.81}, "birefringence_at_long_wavelengths": 0.033, "birefringence_at_589_nm": 0.034, "abbe_number": 49, "onset_of_direct_absorption_at_1_per_μm_eV": 5.27, "onset_above_band_gap_eV": 0.22, "onset_of_direct_absorption_at_10_per_μm_eV": 5.86, "direct_absorption_at_589_nm_per_μm": 0, "efficiency_of_an_ideal_solar_cell_0.5_μm_thick_by_direct_absorption_percent": 0.0}, "structure": {"cell": {"a": 8.38, "c": 5.13}, "sites": [["Sr", "3e", 0.4284, 0, 0], ["Ga", "3f", 0.7548, 0, 0.5], ["Ge", "2d", "1/3", "2/3", 0.4715], ["Sb", "1a", 0, 0, 0], ["O", "2d", "1/3", "2/3", 0.8059], ["O", "6g", 0.0897, 0.2187, 0.769], ["O", "6g", 0.16, 0.6974, 0.3239]], "relaxed_in": "r²SCAN", "starting_structure": "a calculated one from the Materials Cloud three-dimensional crystals database, as copied in the data set Massive Atomic Diversity"}, "ground_state": {"method": "r²SCAN", "program": "dft", "energy_above_hull_meV_per_atom": 0, "magnetic_order": "none"}, "notes_on_the_results": {"notes": ["Every transition is moved up by 1.13 eV, which makes the least direct gap 5.15 eV, as in HSE06. The band gap in HSE06 is 5.05 eV, and without phonons nothing is absorbed between the two.", "The transition across r²SCAN's least direct gap, at Γ, is weak: its Kane energy 2|p|²/m is 0.61 eV, as a mean over polarisations (0.00 across c and 1.8 along c). The first transition at that point whose mean Kane energy is 1 eV or more lies 0.13 eV higher.", "The polarisations' onsets lie close together: their spread, from where one reaches 1 per μm to where all do, is 0.07 eV.", "Up to 12 eV, the mean ε₂, smoothed, has peaks of 1.2 at 6.4 eV, 2.8 at 9.1 eV and 3.8 at 10.7 eV.", "The onsets share the error of HSE06's gap. In our tests on crystals other than halides to which it gave 4 to 6 eV, HSE06 missed 14 measured band gaps by 0.4 eV on average, nearly always too narrow, and 28 edges of absorption by as much, either way."]}, "run_times": {"this_property": ["HSE06 single point with band energies (23 atoms, 36 k-points, bands at 2 k-points): 49 s on 16 vCPUs (AMD EPYC).", "r²SCAN single point with independent-particle optics, 2 runs (23 atoms, 72 k-points): 27 s (1 k-point for the optics, 55 empty bands) and 11 min (83 empty bands) on 4 vCPUs (AMD EPYC).", "Together these used 59 vCPU-minutes."]}}